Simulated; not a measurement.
{"formula": "PbCO3", "space_group": "Pnma", "property": "point defect", "of": {"defect": "S on O's site", "site": ["O", "4c", 0.097, 0.25, 0.5888]}, "method": {"name": "r²SCAN supercell at one k-point, searched from several starting structures in PBEsol, relaxed in VASP, given its energies by single points in our DFT code, corrected for its size, and set against HSE06's band edges", "program": "VASP 6.6.1 for the supercells' structures, with our DFT code for their energies, our DFT code for the band edges and the permittivity, and pydefect 0.10.1 for the correction", "known_error": "This sort of defect wasn't checked systematically, but donors' levels deeper than 0.1 eV were 0.4 eV from measured ones on average, and anion vacancies' 0.6 eV, and localised holes were up to 0.8 eV too deep; formation energies were 0.5 eV off for Schottky and Frenkel pairs, nearly all in halides, and a like calculation of neutral oxygen vacancies was 0.8 eV off. All those tests but the oxygen vacancies' had VASP's energies for the supercells, and not our DFT code's. The cells weren't relaxed again in our DFT code, which would usually change the energies only slightly."}, "notes": ["An electron that might trap itself beside it wasn't sought. Only the nearest neighbours are listed, so longer bonds may be left out. In such a compound of Pb, HSE06's gap may be too wide as well as too narrow, and the levels' depths err with it. The edges' error also passes into the formation energies of charged states, and of those with a shallow or localised carrier.", "The remaining notes are on the crystal's structure and ground state.", "The gap in r²SCAN is typically 20 to 30% too narrow, by our tests.", "With spin–orbit coupling a gap in r²SCAN is usually too narrow, so it needn't be nearer the real one than the gap without."], "caution": "Some of these results are doubtful; see the notes after them.", "structure": {"cell": {"a": 6.094, "b": 5.189, "c": 8.529}, "sites": [["Pb", "4c", 0.2459, 0.25, 0.0831], ["C", "4c", 0.0886, 0.25, 0.7397], ["O", "4c", 0.097, 0.25, 0.5888], ["O", "8d", 0.0906, 0.0351, 0.8155]], "relaxed_in": "r²SCAN", "starting_structure": "a calculated one from the Materials Project"}, "values": {"host_band_gap_eV": 4.63, "stable_charges": [1, 0], "further_charges_may_be_stable": true, "transition_levels": [{"charges": "+1/0", "above_valence_band_eV": 1.2, "below_conduction_band_eV": 3.43, "kind": "hole localised at the defect"}], "formation_energy_with_fermi_level_at_valence_band_top_eV": {"+1": -0.41, "0": 0.78}, "formation_energy_with_fermi_level_in_mid_gap_eV": 0.78, "growth_for_these_energies": {"favours_the_defect": "most", "chemical_potentials_from_elements_at_0_K_eV": {"S": -0.01, "O": -2.05}, "in_equilibrium_with": ["elemental C", "solid PbS from the Materials Project", "solid PbSO₄"]}, "unpaired_electrons": {"+1": 1, "0": 0}}, "ground_state": {"method": "r²SCAN", "program": "our DFT code", "energy_above_hull_meV_per_atom": 0, "magnetic_order": "none"}, "notes_on_the_results": {"notes": ["Charges from +2 to −2 were calculated, in a supercell of 80 atoms whose images lie 10.5 Å apart. There, at one mean-value k-point, away from Γ, VASP relaxed 16 defect structures with PBEsol, and then, with r²SCAN, the best at each charge that the defect held. A relaxation stops, often at its first step in the second functional, once it is predicted to gain under 4 meV more in the first or 8 meV in the second, and that gain is counted. One that runs out of steps may have up to 50 meV left. The size correction (after Kumagai and Oba) uses a static permittivity of 20 to 34 by axis. Of two sites it is on the one that is lowest at a charge of 0, by 0.15 eV in PBEsol. Its other charges were started only there, and on another site its levels may differ.", "Aligned by the mean electrostatic potential, HSE06's valence-band top lies 0.52 eV below r²SCAN's, and its conduction-band bottom 0.30 eV above r²SCAN's, whose gap is 3.81 eV with the supercell's settings. These values leave out spin–orbit coupling, which narrows the ground state's gap by 0.27 eV. Unless it is said below, a deep level stays put while those edges move, so its depth changes by that edge's shift.", "The formation energies and levels are from single points in our DFT code with r²SCAN, at the same k-point, on the structures that VASP relaxed: the perfect cell's and the defect's at charges of +2, +1 and 0, and also as the trapped hole distorts it. The elements' energies are our DFT code's too, as the chemical potentials are. The structures, the spins, the orbitals that decide which states count and the relaxation that follows a capture are VASP's. So are r²SCAN's own gap and band edges above, and the energy by which the perfect crystal traps a carrier, which therefore compares only roughly with the energies here.", "At the level (+1/0) the hole is localised on a single S (one with 1 C and 3 Pb neighbours). Its energy is taken from the orbital that it empties, in the distorted cell with that orbital filled, since r²SCAN would spread it out, and moves with the valence-band top from r²SCAN to HSE06. In our tests holes that spread this far over their neighbours came out 0.2 to 0.3 eV too deep in a cell of the usual size.", "At a charge of 0, it has 1 C at 1.75 Å, where O had 1 C at 1.29 Å, and lies 0.4 Å off the site. At a charge of +1 the defect has the localised hole. 52% of its orbital is on one S, with 14% in all on two Pb nearby. The S's bond to C, of 1.75 Å, hardly changes, and its 3 bonds to Pb, of 2.85 Å, lengthen by between 0.07 and 0.13 Å.", "The following capture's numbers are only for information, and aren't settled, since the carrier is loosely trapped, and in GaN such a one's emission came out 0.8 eV too low. At a charge of +1 the defect can capture an electron from the conduction-band bottom, which frees 3.43 eV. The atoms then move, by 3.6 amu^½ Å in mass-weighted distance, and give 0.80 eV to phonons, so the emission peaks at 2.63 eV. Of that relaxation, 0.40 eV is the correction for the cell's size, mostly for the ions' polarisation beyond it. The motion and its forces are only those within the cell. By the forces that set off that motion, the phonons' mean energy is 62 meV, and so the Huang–Rhys factor is 13. That makes the band 0.53 eV wide at half its height in the cold, and 0.58 eV at 300 K. The two states' parabolas cross 2.2 eV up, which is the classical barrier to capture without light. Any error in HSE06's gap passes into these energies.", "These further numbers aren't settled. A state at a charge of +2 isn't counted, since this method can't put a further, loosely held hole on the same footing as the trapped first one. If it is counted, then by r²SCAN's own states, at +2, +1 and 0, without the trapped one, (+2/+1) lies 0.74 eV above the valence-band top.", "By this method a hole also traps itself in the perfect crystal, by 0.83 eV, so no more than the rest of its depth binds it to the defect.", "O₂ is taken as no richer than at 1000 K and 1 bar, and all else is at 0 K. With the Fermi level less than 0.41 eV above the valence-band top its energy is below zero, so it would form until it had pushed the Fermi level back. The supercell's shape and volume were held, and the strain around this S reaches its images, so the formation energies may be too high or too low.", "The remaining notes are on the crystal's structure and ground state.", "The crystal's relaxation began in space group P2_1/c with 20 atoms in the primitive cell, and ended within 0.03 Å of the higher symmetry of space group Pnma."]}, "run_times": {"this_property": ["Our DFT code, r²SCAN single point, 2 runs (20 atoms): 13 s (36 k-points) and 24 s (144 k-points) on 4 vCPUs (AMD EPYC).", "Our DFT code, HSE06 single point with band energies (20 atoms, 24 k-points, bands at 1 k-point): 44 s on 16 vCPUs (AMD EPYC).", "Our DFT code, r²SCAN single point with band energies (20 atoms, 90 k-points, bands at 4 k-points): 19 s on 4 vCPUs (AMD EPYC).", "Our DFT code, r²SCAN DFPT Γ-point phonons, permittivity and Born charges with their ground state (20 atoms, 36 k-points, further k-points of its own for the field's response): 36 s on 16 vCPUs (AMD EPYC).", "pydefect, finite-size charge corrections, 19 runs: 1 to 6 s each on 4 vCPUs, summing to 52 s.", "Our DFT code, r²SCAN single point, 5 runs (80 atoms, 1 k-point): from 51 s to 2.3 min (spin-polarised, charged cell) on 4 vCPUs (Intel Xeon), summing to 6.4 min.", "Our DFT code, r²SCAN single point with band energies (20 atoms, 90 k-points, bands at 14 k-points): 36 s on 4 vCPUs (Intel Xeon).", "Its runs, timed or not, include those on the perfect crystal, and any on an element, but not those behind its hull of competing phases."]}}